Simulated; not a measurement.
{"formula": "TmNiAl2", "space_group": "Cmcm", "property": "relaxed structure and formation energy", "method": {"name": "r²SCAN", "program": "our DFT code", "known_error": "On compounds of trivalent lanthanides with 4f in the core in our tests, it missed measured volumes by 1.5% and five formation enthalpies by 0.1 eV per atom on average. Its competing phases and elements may have used one too. Put on one zero, their energies agreed within 0.13 meV per atom in nine of ten, but about one magnetic run in fifty ended in another state."}, "notes": ["A learned potential took the relaxation's first steps, and DFT finished it. No distortion of lower symmetry was looked for, except any that an order of spins or orbitals brings, so the crystal may be unstable against one.", "The hull is built from a list of measured and predicted phases of these elements, in the same method. Most of those were relaxed by a learned potential and then loosely by DFT, which in a few left the potential's cell as it was.", "The states at the Fermi level are averaged over about 0.1 eV.", "Our list of phases has no other structure of this formula, so none was compared.", "Tm is calculated as trivalent, with its 4f electrons held in the core, so their moment and levels are left out. Its PAW file is pslibrary's, regenerated with an added f projector that was set by agreement with VASP."], "values": {"formation_energy_eV_per_atom": -0.692, "energy_above_hull_meV_per_atom": 0, "band_gap_eV": 0.0, "states_at_fermi_level_per_eV_per_atom": 0.39, "unenhanced_sommerfeld_coefficient_mJ_per_K2_per_mol_of_atoms": 0.91, "density_g_per_cm3": 6.86, "volume_Å3_per_atom": 17.04, "magnetic_order_without_4f_moments": "none", "dimensions_of_bonding": 3, "is_polar": false, "nearest_neighbours_Å": {"Ni–Al": 2.44, "Tm–Ni": 2.76}, "neighbours": {"Tm": "3 Ni (1 at 2.76 and 2 at 3.00 Å), 10 Al (4 at 3.03, 2 at 3.11 and 4 at 3.24 Å) and 2 Tm at 3.62 Å", "Ni": "6 Al (2 at 2.44 and 4 at 2.48 Å) and 3 Tm (1 at 2.76 and 2 at 3.00 Å)", "Al": "3 Ni (1 at 2.44 and 2 at 2.48 Å), 4 Al (1 at 2.67, 2 at 2.85 and 1 at 3.19 Å) and 5 Tm (2 at 3.03, 1 at 3.11 and 2 at 3.24 Å)"}, "lowest_mixture_of_other_formulas": [{"formula": "TmNi2Al3", "space_group": "P6/mmm", "share_of_atoms": 0.5, "formation_energy_eV_per_atom": -0.694, "structure_is_from": "the Materials Project"}, {"formula": "Tm3NiAl5", "space_group": "P-62m", "share_of_atoms": 0.375, "formation_energy_eV_per_atom": -0.605, "structure_is_by_analogy": true}, {"formula": "TmNiAl", "space_group": "Pnma", "share_of_atoms": 0.125, "formation_energy_eV_per_atom": -0.65, "structure_is_by_analogy": true}], "energy_above_that_mixture_meV_per_atom": -37}, "structure": {"cell": {"a": 4.018, "b": 9.963, "c": 6.811}, "sites": [["Tm", "4c", 0, 0.0621, 0.25], ["Ni", "4c", 0, 0.7852, 0.25], ["Al", "8f", 0, 0.3443, 0.0542]], "relaxed_in": "r²SCAN", "before_relaxation": {"source": "a calculated one from the Materials Project", "space_group": "Cmcm", "cell": {"a": 4.013, "b": 9.959, "c": 6.818}, "sites": [["Tm", "4c", 0, 0.0618, 0.25], ["Ni", "4c", 0, 0.7854, 0.25], ["Al", "8f", 0, 0.3437, 0.0542]]}}, "measured": ["The measured magnetic order of its Tm atoms is ferromagnetic, by magnetic measurements, on a polycrystal, at low temperature (Xu et al., Journal of Applied Physics, 2019). The calculation holds the 4f electrons of Tm in the core, and so leaves out their moments.", "The measured Curie temperature of its Tm atoms is 4 K, by magnetic measurements, on a polycrystal (Xu et al., Journal of Applied Physics, 2019). The calculation holds the 4f electrons of Tm in the core, and so leaves out their moments.", "A real order can be non-collinear, or repeat over a longer distance than any of the few arrangements that are calculated."], "notes_on_the_results": {"notes": ["The formation energy is relative to hcp Tm (with weak ferromagnetic 5d moments in r²SCAN; another order or stacking of that metal may lie slightly lower), ferromagnetic fcc Ni and fcc Al.", "The relaxed crystal is itself among the listed phases, one from the Materials Project, and the Materials Project or the COD lists a sample in its space group.", "Formation energies here have false steps from one lanthanide to the next. The energy above the hull mostly cancels these steps. These calculations overstate the lanthanides' contraction. In our r²SCAN tests against measured cells, insulators' volumes were typically 2% too large with Pr or Nd and 1 to 2% too small with Dy to Tm, against 0.5% too large with Y, La or Lu.", "No lower state came from starting with parallel or opposed spins."]}, "run_times": {"relaxation_and_ground_state": ["The learned potential PET-OMat, first guess at the structure, which DFT may not use (8 atoms): 9 s on 4 vCPUs (AMD EPYC).", "Our DFT code, r²SCAN single point, 8 runs (8 atoms): from 6 s (72 k-points, spin-polarised) to 23 s (240 k-points, spin-polarised, light settings) on 4 vCPUs (AMD EPYC), summing to 91 s.", "Our DFT code, r²SCAN single point, 4 runs (16 atoms, spin-polarised, light settings): from 10 s (150 k-points) to 14 s (120 k-points) on 16 vCPUs, summing to 47 s.", "Our DFT code, r²SCAN relaxation, 2 runs (8 atoms): 10 s (288 k-points, 6 steps) and 10 s (640 k-points, 4 steps) on 16 vCPUs.", "Our DFT code, r²SCAN single point with band energies (8 atoms, 320 k-points, bands at 286 k-points): 6 s on 16 vCPUs (AMD EPYC).", "Together these used 26 vCPU-minutes."]}}